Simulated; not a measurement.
{"defect": "interstitial H", "place": "0.6 Å into the amorphous Al₂O₃ from interface 2, bixbyite In₂O₃(001) over amorphous Al₂O₃", "stack": "amorphous Al₂O₃ on bixbyite In₂O₃(001)", "series": ["interstitial H in a stack of amorphous Al₂O₃ on bixbyite In₂O₃(001), by its depth at interface 2, bixbyite In₂O₃(001) over amorphous Al₂O₃"], "model": "The clean cell has 230 atoms and is 10.2 × 10.2 Å in the plane. It repeats 15 Å of bixbyite In₂O₃ and 12 Å of amorphous Al₂O₃, with no vacuum. The periodic stack has 15 Å of bixbyite In₂O₃(001), at its own lattice, and 12 Å of amorphous Al₂O₃, with two abrupt interfaces and no hydrogen. The glass was melted and quenched between the crystal's faces, with springs to keep the crystal whole, on the learned potential NEP89, and then annealed on the learned potential PET-MAD, while a restraint kept the layers from polarising along the normal. This one was chosen from 8 that r²SCAN relaxed, by their energies, gaps, built-in fields and odd coordinations. r²SCAN aged it by keeping whichever of 140 local disturbances lowered it, and relaxed its atoms and its period. It is one model of many possible local structures. The disorder of so small a cell leaves a built-in field of about 0.5 V/nm in the film, in HSE06, which shifts its levels with depth.", "method": "Plane-wave PAW DFT in our DFT code, with waves that fade out about a cutoff of 510 eV and end at 561, the one k-point (¼, ¼, ¼) and 0.01 eV of Gaussian smearing. The meta-GGA r²SCAN and the screened hybrid HSE06 each relaxed all the atoms, at a fixed lattice. The learned potential PET-MAD, which knows no charge, relaxed 70 starts near this site and proposed 30 forms. Rough neutral single points, and then the relaxed states' orbitals, suggested which charges could be stable with the Fermi level between about 0.0 and 4.2 eV on HSE06's scale below. No charge past ±4 was tried, nor past ±2 in a cell that differs from the clean one only by an O atom or an added H. r²SCAN relaxed the likeliest forms, and some that were built by rule, with the charge +1, 0 or −1. In each charge that it held, it also relaxed any new form among the lowest two that another learned potential found from those forms and 32 or more distortions. That search had two rounds, whose starts and forms are counted together, repeats included. The second had more and other distortions, and handed up to twice as many forms to r²SCAN. HSE06 relaxed the lowest of them and further starts, with the charge +1, 0 or −1. Each charge's lowest state was then solved again, in every functional, with a free spin and a search for lower electronic states. A charge counts only if it stays at the defect. Its periodic images are removed by this study's own solution of Komsa and Pasquarello's model, with a Gaussian charge and a fitted dipole between layers of calculated permittivity, lined up at the far atoms. As a check, HSE06 relaxed each state again in a cell of twice the area, without that search. A layer's band edges are calculated apart, in the same functional on a k-mesh, and lined up by the potential at its inner atoms. They are the bulk material's, and lack a thin layer's confinement, though a monolayer's are those of the lone sheet. A crystal's have r²SCAN's shift from spin–orbit coupling, which nothing else has, and a glass's lie in the tails of its bands. No energy has vibrations or temperature.", "known_errors": "Against 10 measured levels of dangling bonds at Si and SiC under SiO₂, HSE06 was 0.58 eV off on average (28% of the gap). That failed our check, as it did no better between like cases than predicting no change. On Si its +1/0 levels were on average 0.31 eV too low (28%), and its 0/−1 levels 0.13 eV too high (12%). On SiC those of a C adatom over a second-layer C, which may not be the measured centre, were 2.01 eV too high (62%). Against 46 measured levels of main-group defects in bulk crystals, placed in the middle of such stacks' channels, HSE06 gave a value for 43, and was 0.13 eV off on average (7% of the gap). That missed our marks, but beat predicting no change between like cases. Against 24 measured levels of transition metals placed likewise, HSE06 was 0.18 eV off on average (13% of the gap). That passed our check. Against 9 measured levels in insulators, which are less surely assigned, HSE06 gave a value for 7, and was 0.54 eV off on average (8% of the insulator's calculated gap), mostly too low. That missed our marks, but beat predicting no change between like cases. Against 36 measured valence offsets at insulators, HSE06 was 0.73 eV off on average (36% of their size), mostly too low. That missed our marks, but beat predicting no change between like cases. HSE06's isotropic hyperfine couplings were a median of 22% from 9 measured ones. That missed our marks, but beat predicting no change between like cases. A 4×4 k-mesh moved r²SCAN's formation energies of seven defects by up to 0.03 eV (about 1%) in a stack on Si that is 12 Å wide, and a Si vacancy's by 0.18 eV (about 5%) in one of 11 Å. The search for forms had one round unless the method says two, and it can miss a lower one, above all in a glass. After one round, a harder search put some charge over 0.1 eV lower in r²SCAN in 18 of 70 random defects, by 0.55 eV on average (19% of those formation energies) and up to 1.3. After two, a third round did so in 8 of 50 others, by 0.47 eV on average (23% of those formation energies) and up to 1.0. A state with fewer than two unpaired electrons had our DFT code's light search for lower electronic states, and its standard one lowered none of 180 such states. In 139 defects, VASP's r²SCAN levels on the same structures differed by 0.02 eV on average (0.8% of the first layer's HSE06 gap).", "notes": ["The defect may have further levels in its own layer's wider gap, since a charge whose orbital lies in the bands of bixbyite In₂O₃ can't be kept on it here.", "In charge −1 it lies 4.8 Å into the amorphous Al₂O₃ from interface 2, bixbyite In₂O₃(001) over amorphous Al₂O₃.", "In HSE06 the valence band of amorphous Al₂O₃ reaches into the gap of bixbyite In₂O₃, to 0.44 eV, so a level or a Fermi level under that lies in that band.", "At a level outside the gap of bixbyite In₂O₃, one of the two charges would in time give its carrier to those bands. It stays at the defect here, since this thin cell's gap is wider or its own atoms hold it."], "conventions": "Edges, levels and orbitals count from each functional's own valence edge of bixbyite In₂O₃, where that layer comes nearest to the defect. A formation energy has the Fermi level there, and exchanges atoms with H₂ molecules. Atoms keep their numbers in the clean stack. The near atoms' places count from the defect's centre, with z across the layers. Each is at its periodic image nearest that, so a bond may cross the cell's edge. An IAO charge is an atom's charge in our DFT code's intrinsic atomic orbitals. A distortion includes any shift of whole layers against each other, which so small a cell can exaggerate.", "band_edges_eV": {"HSE06": {"bixbyite In₂O₃": {"valence": 0.0, "conduction": 2.6}, "amorphous Al₂O₃": {"valence": 0.44, "conduction": 5.88}}, "HISS": {"bixbyite In₂O₃": {"valence": 0.0, "conduction": 3.55}, "amorphous Al₂O₃": {"valence": 0.38, "conduction": 6.88}}, "TASK": {"bixbyite In₂O₃": {"valence": 0.0, "conduction": 2.67}, "amorphous Al₂O₃": {"valence": 0.51, "conduction": 6.63}}, "r²SCAN": {"bixbyite In₂O₃": {"valence": 0.0, "conduction": 1.67}, "amorphous Al₂O₃": {"valence": 0.53, "conduction": 4.91}}, "G₀W₀ from HSE06, in the bulk crystal, on HSE06's scale, with no like correction to the defect's levels": {"known_error": "G₀W₀'s edges aren't shown to be better than the hybrids'. It has no vertex terms or vibrations, its gap of Si is 1.41 eV, or 26% over the 1.12 measured at room temperature, and a start from r²SCAN made seven crystals' gaps 6 to 15% narrower.", "bixbyite In₂O₃": {"valence": -0.86, "conduction": 2.54}}}, "lowest held charges as the Fermi level rises through the gap of bixbyite In₂O₃": {"HSE06": ["+1"], "HISS": ["+1"], "TASK": ["+1"], "r²SCAN": ["+1"]}, "charge_transition_levels": [{"charges": "+1/0", "eV": {"HSE06": 5.87, "HISS": 6.5, "TASK": 5.39, "r²SCAN": 4.92}, "against bixbyite In₂O₃": {"over the conduction edge": ["HSE06", "HISS", "TASK", "r²SCAN"]}, "in_HSE06": {"both_charges_can_be_the_lowest": false, "mass_weighted_distortion_angstrom_root_u": 7.4, "note": "The two charges differ in their bonds, so the distortion and any relaxation energy include that rebonding, which may have a barrier.", "from the edges of bixbyite In₂O₃, eV": {"over_valence": 5.87, "under_conduction": -3.27}, "from the edges of amorphous Al₂O₃, eV": {"over_valence": 5.43, "under_conduction": 0.01}, "eV in a cell of twice the area": 5.83}}, {"charges": "+1/−1", "eV": {"HSE06": 4.04, "HISS": 4.66, "TASK": 3.42, "r²SCAN": 3.24}, "against bixbyite In₂O₃": {"over the conduction edge": ["HSE06", "HISS", "TASK", "r²SCAN"]}, "in_HSE06": {"both_charges_can_be_the_lowest": true, "mass_weighted_distortion_angstrom_root_u": 9.3, "note": "The two charges differ in their bonds, so the distortion and any relaxation energy include that rebonding, which may have a barrier.", "from the edges of bixbyite In₂O₃, eV": {"over_valence": 4.04, "under_conduction": -1.44}, "from the edges of amorphous Al₂O₃, eV": {"over_valence": 3.6, "under_conduction": 1.84}, "eV in a cell of twice the area": 4.05}}, {"charges": "0/−1", "eV": {"HSE06": 2.22, "HISS": 2.82, "TASK": 1.44, "r²SCAN": 1.57}, "against bixbyite In₂O₃": {"in the gap": ["HSE06", "HISS", "TASK", "r²SCAN"]}, "in_HSE06": {"both_charges_can_be_the_lowest": false, "mass_weighted_distortion_angstrom_root_u": 5.8, "note": "The two charges differ in their bonds, so the distortion and any relaxation energy include that rebonding, which may have a barrier.", "from the edges of bixbyite In₂O₃, eV": {"over_valence": 2.22, "under_conduction": 0.39}, "from the edges of amorphous Al₂O₃, eV": {"over_valence": 1.77, "under_conduction": 3.67}, "at the fixed atoms of charge −1": {"vertical_level_eV": 0.46, "relaxation_energy_eV": 1.75}, "eV in a cell of twice the area": 2.26}}], "U = E(q+1) + E(q−1) − 2E(q), in eV, by q": {"0": {"HSE06": -3.65, "HISS": -3.68, "TASK": -3.94, "r²SCAN": -3.35}}, "charge_states": [{"charge": "+1", "formation_energy_eV": {"HSE06": -3.46, "HISS": -4.08, "r²SCAN": -2.66}, "in_HSE06": {"net_spin_moment_mu_B": 0, "atoms": [{"atom": "H231", "bonds_angstrom": {"O185": 0.968}, "iao_charge": 0.4}, {"atom": "In7", "bonds_angstrom": {"O207": 2.126, "O89": 2.13, "O108": 2.161, "O167": 2.21, "O96": 2.214}, "iao_charge": 1.27, "iao_charge_in_the_clean_stack": 1.27}, {"atom": "O185", "bonds_angstrom": {"H231": 0.968, "Al154": 1.85, "In2": 2.165}, "bond_angles_degrees": [99.4, 106.8, 119.7], "iao_charge": -0.74, "iao_charge_in_the_clean_stack": -0.86}, {"atom": "Al128", "bonds_angstrom": {"O221": 1.75, "O213": 1.794, "O196": 1.815, "O228": 1.848}, "bond_angles_degrees": [94.5, 95.1, 100.8, 105.6, 125.8, 138.7], "iao_charge": 1.36, "iao_charge_in_the_clean_stack": 1.32}, {"atom": "O204", "bonds_angstrom": {"Al150": 1.799, "Al157": 1.888, "Al139": 1.962}, "bond_angles_degrees": [92.1, 95.4, 163.2], "iao_charge": -0.89, "iao_charge_in_the_clean_stack": -0.88}, {"atom": "Al133", "bonds_angstrom": {"O180": 1.865, "O217": 1.878, "O210": 1.919, "O165": 1.994, "O221": 1.996, "O230": 2.152}, "iao_charge": 1.33, "iao_charge_in_the_clean_stack": 1.32}, {"atom": "O196", "bonds_angstrom": {"Al158": 1.776, "Al128": 1.815, "Al150": 2.056}, "bond_angles_degrees": [97.9, 117.6, 144.5], "iao_charge": -0.89, "iao_charge_in_the_clean_stack": -0.88}, {"atom": "Al139", "bonds_angstrom": {"O109": 1.823, "O212": 1.838, "O175": 1.874, "O179": 1.88, "O204": 1.962}, "iao_charge": 1.28, "iao_charge_in_the_clean_stack": 1.28}], "new_bonds_angstrom": {"Al133–O230": 2.15, "Al139–O204": 1.96, "O185–H231": 0.97}, "broken_bonds_angstrom": {"In7–O185": 2.59, "Al128–O204": 2.72, "Al133–O196": 2.93, "Al139–O167": 2.67}, "largest_move_of_a_host_atom_angstrom": {"within 5 Å": 0.35, "beyond": 0.52}, "included_correction_for_periodic_images_eV": 0.05, "near_atoms_angstrom": {"H231": [-1.29, -0.24, 0.14], "O185": [-1.64, 0.44, 0.73], "O192": [0.43, -2.31, 0.3], "In2": [-0.29, 1.73, 1.81], "O218": [1.24, 0.99, -2.01], "O173": [1.33, 2.27, 0.52], "O105": [0.66, 0.03, 2.66], "Al122": [2.29, 1.44, -0.63], "O186": [-0.41, -1.3, -2.48], "In4": [1.99, -1.33, 1.72], "Al149": [-0.79, -2.7, -1.08], "Al154": [-2.46, 1.7, -0.35], "O202": [3.0, 0.09, 0.33], "Al162": [1.29, -0.72, -2.68], "O167": [-2.37, -2.02, -0.49], "O214": [-1.55, 2.05, -1.94], "O226": [2.31, -1.62, -1.58], "In7": [-3.11, -1.54, 1.54], "O89": [-1.65, -2.31, 2.88], "O212": [-1.5, -4.41, -0.57], "O96": [-3.87, 0.02, 2.92], "O228": [-3.22, -1.77, -3.19], "O207": [-4.75, -1.03, 0.28], "Al139": [-3.27, -4.46, -1.07], "O165": [-1.24, -2.73, -4.8], "O175": [-3.91, 3.96, -1.37], "O179": [-4.66, -3.28, -1.52], "O108": [-4.49, -2.71, 2.72], "O109": [-3.71, -4.62, 0.7], "O204": [-2.86, -4.66, -2.97], "Al157": [-3.76, 3.84, -3.18], "O213": [4.4, -2.88, -4.06], "Al128": [-4.03, -2.75, -4.53], "Al150": [-2.0, -4.86, -4.54], "O221": [-3.4, -1.79, -5.84], "O230": [0.34, -2.55, -6.77], "O217": [-1.42, -0.85, -7.07], "Al133": [-1.81, -2.65, -6.71], "O210": [-1.41, -4.48, -6.3], "O196": [-3.8, -4.34, -5.39], "O180": [-2.59, -2.82, -8.4], "Al158": [-4.53, 4.69, -6.55]}}, "change of HSE06's formation energy in a cell of twice the area, eV": 0.04, "higher_forms_without_the_electronic_search": {"r²SCAN": [{"eV_higher": 0.18, "net_spin_moment_mu_B": 0, "new_bonds_angstrom": {"Al133–O230": 2.11, "Al139–O204": 1.94, "O167–H231": 0.99}, "broken_bonds_angstrom": {"Al128–O204": 2.78, "Al133–O196": 2.95, "Al139–O167": 2.93}}, {"eV_higher": 0.29, "net_spin_moment_mu_B": 0, "new_bonds_angstrom": {"Al155–O221": 2.14, "O186–H231": 1.01}, "broken_bonds_angstrom": {"Al149–O186": 3.03}}, {"eV_higher": 0.49, "net_spin_moment_mu_B": 0, "new_bonds_angstrom": {"O111–H231": 0.98, "Al133–O230": 2.09, "Al139–O204": 1.97}, "broken_bonds_angstrom": {"Al128–O204": 2.81, "Al133–O196": 2.99, "Al139–O167": 2.47}}, {"eV_higher": 0.65, "net_spin_moment_mu_B": 0, "new_bonds_angstrom": {"Al155–O221": 2.11, "O186–H231": 0.97}, "broken_bonds_angstrom": {"Al149–O186": 2.8}}]}}, {"charge": "0", "formation_energy_eV": {"HSE06": 2.41, "HISS": 2.42, "r²SCAN": 2.25}, "in_HSE06": {"net_spin_moment_mu_B": 1, "atoms": [{"atom": "H231", "bonds_angstrom": {}, "iao_charge": 0.05}], "largest_move_of_a_host_atom_angstrom": {"within 5 Å": 0.04, "beyond": 0.01}, "hirshfeld_spins": {"H231": 0.57, "O185": 0.12}, "hyperfine_couplings_MHz": [{"atom": "H231", "isotope": "H-1", "isotropic": 1280.2, "principal_values": [1275.4, 1279.9, 1285.2]}, {"atom": "O185", "isotope": "O-17", "isotropic": -76.2, "principal_values": [-116.7, -56.2, -55.6]}, {"atom": "In2", "isotope": "In-115", "isotropic": -104.1, "principal_values": [-105.7, -104.3, -102.4]}, {"atom": "O192", "isotope": "O-17", "isotropic": -29.4, "principal_values": [-41.5, -23.3, -23.3]}], "localised_orbitals": [{"eV": 0.88, "spin": "up", "filling": 1.0, "share_on_the_near_atoms": 0.9, "largest_shares": {"H231": 0.45, "O185": 0.27}}, {"eV": 4.84, "spin": "down", "filling": 0.0, "share_on_the_near_atoms": 0.49, "largest_shares": {"H231": 0.28, "O185": 0.06}}], "included_correction_for_periodic_images_eV": 0.0, "near_atoms_angstrom": {"H231": [0.0, 0.0, 0.0], "O185": [-1.78, 0.43, 0.94], "O192": [0.42, -2.36, 0.28], "In2": [-0.31, 1.68, 1.8], "O218": [1.31, 0.99, -2.06], "O173": [1.35, 2.29, 0.52], "O105": [0.69, 0.04, 2.71], "Al122": [2.31, 1.46, -0.64], "Al154": [-2.39, 1.58, -0.26], "O186": [-0.38, -1.32, -2.54], "In4": [1.98, -1.29, 1.7], "O202": [3.02, 0.11, 0.31], "Al149": [-0.78, -2.72, -1.12], "Al162": [1.33, -0.75, -2.68], "O214": [-1.49, 2.03, -1.88], "O226": [2.34, -1.64, -1.57], "O167": [-2.47, -2.24, -0.55]}}, "change of HSE06's formation energy in a cell of twice the area, eV": 0.0}, {"charge": "−1", "formation_energy_eV": {"HSE06": 4.63, "HISS": 5.24, "r²SCAN": 3.82}, "in_HSE06": {"net_spin_moment_mu_B": 0, "atoms": [{"atom": "H231", "bonds_angstrom": {"Al155": 1.741, "Al162": 1.777}, "bond_angles_degrees": [105.5], "iao_charge": -0.24}], "new_bonds_angstrom": {"Al155–H231": 1.74, "Al162–H231": 1.78}, "largest_move_of_a_host_atom_angstrom": {"within 5 Å": 0.32, "beyond": 0.14}, "localised_orbitals": [{"eV": 1.09, "spin": "both", "filling": 1.0, "share_on_the_near_atoms": 0.9, "largest_shares": {"H231": 0.42, "O186": 0.15, "O223": 0.14, "O166": 0.07}}], "included_correction_for_periodic_images_eV": 0.07, "near_atoms_angstrom": {"O185": [-1.78, 0.43, 0.96], "O192": [0.43, -2.37, 0.34], "In2": [-0.35, 1.66, 1.82], "O218": [1.25, 0.96, -2.08], "O173": [1.31, 2.22, 0.52], "O186": [-0.48, -1.38, -2.22], "Al122": [2.26, 1.42, -0.67], "O105": [0.67, 0.02, 2.71], "Al154": [-2.4, 1.58, -0.24], "In4": [1.96, -1.31, 1.68], "O202": [2.96, 0.09, 0.29], "Al149": [-0.8, -2.71, -1.04], "O214": [-1.53, 2.04, -1.87], "Al162": [1.2, -0.78, -2.84], "O226": [2.3, -1.6, -1.64], "O167": [-2.53, -2.27, -0.46], "Al155": [-1.4, -1.26, -3.77], "H231": [0.16, -0.68, -4.28]}}, "change of HSE06's formation energy in a cell of twice the area, eV": 0.04, "higher_forms_without_the_electronic_search": {"HSE06": [{"eV_higher": 0.07, "net_spin_moment_mu_B": 0, "new_bonds_angstrom": {"In3–H231": 1.91, "In7–H231": 1.81}, "broken_bonds_angstrom": {"In7–O167": 2.98}}], "r²SCAN": [{"eV_higher": 0.15, "net_spin_moment_mu_B": 0, "new_bonds_angstrom": {"In3–H231": 1.92, "In7–H231": 1.79, "Al133–O230": 2.18, "Al139–O204": 2.02}, "broken_bonds_angstrom": {"In7–O167": 3.05, "Al128–O204": 2.65, "Al133–O196": 2.89}}, {"eV_higher": 0.42, "net_spin_moment_mu_B": 0, "new_bonds_angstrom": {"In4–H231": 1.83}}, {"eV_higher": 0.64, "net_spin_moment_mu_B": 0, "new_bonds_angstrom": {"In3–O212": 2.25, "Al139–H231": 1.79, "Al149–H231": 1.74}, "broken_bonds_angstrom": {"Al150–O196": 2.75}}, {"eV_higher": 0.76, "net_spin_moment_mu_B": 0, "new_bonds_angstrom": {"Al154–H231": 1.66}, "broken_bonds_angstrom": {"Al154–O177": 3.07}}, {"eV_higher": 1.36, "net_spin_moment_mu_B": 0, "new_bonds_angstrom": {"O111–Al145": 2.15, "Al124–H231": 1.59, "Al139–O204": 1.93, "Al155–H231": 1.68}, "broken_bonds_angstrom": {"Al128–O204": 2.92, "Al133–O196": 2.62, "Al139–O167": 2.67}}]}}], "agreement_of_the_functionals": {"formation_energies_of_one_sign": "3 of 3"}, "run_times": ["r²SCAN relaxation in our DFT code, 31 runs (230 to 231 atoms): 71 to 516 s each on 16 vCPUs (AMD EPYC, AMD EPYC 9755, Intel Xeon, Intel Xeon 6975P-C).", "search of the defect's forms with the learned potential PET-MAD, 2 runs (231 atoms): 177 to 339 s each on 16 vCPUs (AMD EPYC, Intel Xeon).", "r²SCAN single point with a search for lower states in our DFT code, 5 runs (230 to 231 atoms): 100 to 296 s each on 16 vCPUs (AMD EPYC, Intel Xeon, Intel Xeon 6975P-C).", "r²SCAN rough single points on the proposed forms in our DFT code, 8 runs (231 atoms): 63 to 308 s each on 16 vCPUs (AMD EPYC, Intel Xeon).", "relaxations with a learned potential, and not DFT, 6 runs (231 atoms): 9 to 19 s each on one shared H100.", "HSE06 relaxation in our DFT code, 5 runs (230 to 231 atoms): 186 to 1,058 s each on 16 vCPUs (AMD EPYC, Intel Xeon).", "HSE06 single point with a search for lower states in our DFT code, 6 runs (230 to 231 atoms): 371 to 7,468 s each on 32 vCPUs (AMD EPYC, Intel Xeon).", "HISS single point with a search for lower states in our DFT code, 4 runs (230 to 231 atoms): 462 to 1,762 s each on 32 vCPUs (AMD EPYC, Intel Xeon).", "TASK single point with a search for lower states in our DFT code, 4 runs (230 to 231 atoms): 94 to 237 s each on 16 vCPUs (AMD EPYC, Intel Xeon).", "HSE06 relaxation in our DFT code (460 atoms): 26 s on one H200.", "HSE06 relaxation in our DFT code, 3 runs (461 atoms): 27 to 58 s each on one H100."]}